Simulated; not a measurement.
{"formula": "SrNiO3", "space_group": "P6_3/mmc", "property": "core-level binding energy in X-ray photoemission", "of": {"line": "Ni 2p3/2"}, "method": {"name": "HSE06 without the valence electrons' spin–orbit coupling, with a core electron taken out of one atom in a supercell of 60 atoms, and the valence electrons relaxed (ΔSCF)", "program": "dft", "known_error": "In our tests without moments, this calculation in HSE06 put 15 measured lines of elements past Ti too low by 0.4 to 2.8 eV, so only differences between one element's crystals should be set against measurements."}, "notes": ["The hole leaves the supercell charged. The DFT code adds 0.41 eV for its periodic images, with the electrons' permittivity of 4.6 to 8.1 that it gives in r²SCAN.", "Counted from the valence band's top, an energy tells as much of that top as of the atom's charge, and a spectrum that is counted from the Fermi level would lie higher.", "The energies are the calculation's own, with no measured line to set their scale. In the supercell, the DFT code's search for a lower state of the electrons was off. Satellites, vibrations and surfaces are left out.", "The remaining notes are on the crystal's structure and ground state.", "In a compound of low-spin Fe, Co or Ni without moments, the gap in r²SCAN+U can be too wide as well as too narrow."], "caution": "The crystal's structure or ground state is in some doubt; see the notes after the results.", "values": {"binding_energy_from_the_valence_band_top_eV": 852.98, "counted_from": "the valence band's top"}, "structure": {"cell": {"a": 5.379, "c": 4.735}, "sites": [["Sr", "2c", "1/3", "2/3", 0.25], ["Ni", "2a", 0, 0, 0], ["O", "6h", 0.8459, 0.6918, 0.25]], "relaxed_in": "r²SCAN+U (U = 2.4 eV on Ni)", "starting_structure": "a calculated one from the Materials Cloud three-dimensional crystals database, as copied in the data set Massive Atomic Diversity"}, "ground_state": {"method": "r²SCAN+U", "program": "dft", "energy_above_hull_meV_per_atom": 17, "magnetic_order": "none"}, "notes_on_the_results": {"notes": ["The same calculation in plain r²SCAN gives 858.06 eV. Part of that difference is the core's own, and alike in all of the element's crystals.", "The remaining notes are on the crystal's structure and ground state.", "The crystal lies 17 meV per atom above another structure of this formula, one from our own calculations in space group Pnma."]}, "run_times": {"this_property": ["HSE06 single point (10 atoms, 162 k-points): 19 s on 16 vCPUs (AMD EPYC).", "r²SCAN DFPT permittivity and Born charges with their ground state (10 atoms, 6×6×6 k-mesh, 6×6×6 k-mesh for the density and further k-points of its own for the field's response): 9 s on 16 vCPUs (AMD EPYC).", "pydefect, image-charge correction: 2 s on 4 vCPUs (AMD EPYC).", "HSE06 ΔSCF core-level binding energy from a ground state and a spin-polarised core-hole run (60 atoms, 3×3×3 k-mesh): 17 min on 32 vCPUs (AMD EPYC).", "r²SCAN+U single point (10 atoms, 162 k-points): 7 s on 4 vCPUs (AMD EPYC).", "r²SCAN single point (10 atoms, 162 k-points): 6 s on 4 vCPUs (AMD EPYC).", "r²SCAN ΔSCF core-level binding energy from a ground state and a spin-polarised core-hole run (60 atoms, 3×3×3 k-mesh): 64 s on 16 vCPUs (AMD EPYC).", "Together these used 9.5 vCPU-hours."]}}